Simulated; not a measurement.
{"formula": "Si2Te3S", "space_group": "Cm", "property": "infrared spectrum", "method": {"name": "r²SCAN+rVV10, from the harmonic vibrations at Γ and the Born charges, with the response to a field in r²SCAN", "program": "dft", "known_error": "In our tests of r²SCAN on 200 measured infrared and Raman lines of 41 crystals, half of the frequencies were within 1.6% and nine in ten within 7%, soft ones worst, but no intensity was compared with a measurement."}, "notes": ["By symmetry, the optical modes are 9A′ + 6A″, seen in both Raman and infrared spectra.", "Only a few kinds of bond are examined in naming a mode's motion, so it may also stretch others.", "The lines are at their harmonic, transverse frequencies. Stability away from Γ wasn't calculated. Intensities are areas, averaged over directions and for a mole of the formula as it's written. A relative one has the largest as 100. Brackets give the direction of the field that is absorbed. Only the main shares of the kinetic energy are given.", "The values leave out spin–orbit coupling.", "The remaining notes are on the crystal's structure and ground state.", "Without spin–orbit coupling, a narrow gap in r²SCAN+rVV10 of a compound of Sb, Te, Hg or Tl can be too wide as well as too narrow."], "caution": "Some of these results are doubtful; see the notes after them.", "structure": {"cell": {"a": 11.691, "b": 6.172, "c": 6.511, "beta": 122.79}, "sites": [["Si", "4b", 0, 0.2403, 0], ["Te", "2a", 0.1334, 0, 0.366], ["Te", "2a", 0.3617, 0, 0.0793], ["Te", "2a", 0.6264, 0, 0.8926], ["S", "2a", 0.894, 0, 0.717]], "relaxed_in": "r²SCAN+rVV10", "starting_structure": "a calculated one from the Open Quantum Materials Database"}, "values": {"infrared_active_lines": 15, "strongest_line_cm-1": 421, "its_intensity_km_per_mol": 977, "total_intensity_km_per_mol": 2016, "highest_polar_longitudinal_frequency_cm-1": 522, "lines": [{"frequency_cm-1": 46, "symmetry": "A′ (⊥ b)", "relative_intensity": 0, "raman_active": true, "kinetic_energy": "Te 94%"}, {"frequency_cm-1": 70, "symmetry": "A′ (⊥ b)", "relative_intensity": 0, "raman_active": true, "kinetic_energy": "Te 93%"}, {"frequency_cm-1": 86, "symmetry": "A″ (∥ b)", "relative_intensity": 0, "raman_active": true, "kinetic_energy": "Te 89%"}, {"frequency_cm-1": 86, "symmetry": "A′ (⊥ b)", "relative_intensity": 0, "raman_active": true, "kinetic_energy": "Te 82%"}, {"frequency_cm-1": 97, "symmetry": "A″ (∥ b)", "relative_intensity": 0, "raman_active": true, "kinetic_energy": "Te 75%"}, {"frequency_cm-1": 127, "symmetry": "A′ (⊥ b)", "relative_intensity": 0, "raman_active": true, "kinetic_energy": "S 78%, Te 21%"}, {"frequency_cm-1": 146, "symmetry": "A′ (⊥ b)", "relative_intensity": 0, "raman_active": true, "kinetic_energy": "Te 92%"}, {"frequency_cm-1": 192, "symmetry": "A″ (∥ b)", "relative_intensity": 0, "raman_active": true, "kinetic_energy": "S 37%, Te 34%, Si 29%"}, {"frequency_cm-1": 230, "symmetry": "A′ (⊥ b)", "relative_intensity": 0, "raman_active": true, "kinetic_energy": "S 41%, Te 34%, Si 25%"}, {"frequency_cm-1": 305, "symmetry": "A″ (∥ b)", "relative_intensity": 3, "raman_active": true, "kinetic_energy": "Si 89%", "motion": "turns Si₂S groups"}, {"frequency_cm-1": 323, "symmetry": "A″ (∥ b)", "relative_intensity": 68, "raman_active": true, "kinetic_energy": "Si 90%", "motion": "turns Si₂S groups"}, {"frequency_cm-1": 381, "symmetry": "A′ (⊥ b)", "relative_intensity": 19, "raman_active": true, "kinetic_energy": "Si 85%", "motion": "stretches Si–Te"}, {"frequency_cm-1": 421, "symmetry": "A″ (∥ b)", "relative_intensity": 100, "raman_active": true, "kinetic_energy": "Si 56%, S 44%", "motion": "stretches Si–S antisymmetrically"}, {"frequency_cm-1": 424, "symmetry": "A′ (⊥ b)", "relative_intensity": 9, "raman_active": true, "kinetic_energy": "Si 89%", "motion": "bends Si₂S groups"}, {"frequency_cm-1": 519, "symmetry": "A′ (⊥ b)", "relative_intensity": 6, "raman_active": true, "kinetic_energy": "Si 61%, S 39%", "motion": "stretches Si–S symmetrically"}]}, "ground_state": {"method": "r²SCAN+rVV10", "program": "dft", "energy_above_hull_meV_per_atom": 52, "magnetic_order": "none"}, "notes_on_the_results": {"notes": ["The Born charges, as means over directions and each element's atoms, are 2.32 for Si, −0.98 for Te and −1.71 for S. A line's dipole needn't follow from the mean Born charges, since their principal values run from 1.09 to 4.32 for Si, from −2.01 to −0.09 for Te and from −3.17 to −0.71 for S.", "In this method a strain lowers the structure's energy, so it is mechanically unstable, and these values are for it undistorted."]}, "run_times": {"this_property": ["r²SCAN+rVV10 finite-difference Γ-point phonons with their ground state (6 atoms, 120 k-points): 61 s on 16 vCPUs (AMD EPYC).", "r²SCAN DFPT permittivity and Born charges with their ground state (6 atoms, 120 k-points, further k-points of its own for the field's response): 25 s on 16 vCPUs (AMD EPYC).", "Together these used 23 vCPU-minutes."]}}